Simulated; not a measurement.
{"formula": "Na4PoSe", "space_group": "P4/mmm", "property": "refractive index and optical absorption", "method": {"name": "r²SCAN with spin–orbit coupling, by independent particles, with the shift that would give HSE06's gap without the coupling, and without excitons, local fields or phonons", "program": "dft", "known_error": "In our tests it missed 15 measured gaps of compounds of Tl, Pb or Bi by 0.4 eV on average, mostly too low, and eight refractive indices were 4% too high."}, "notes": ["Each transition is smeared by 0.1 eV, which limits how well an onset is placed.", "The remaining notes are on the crystal's structure and ground state.", "Nearly all the compounds of Po from which the hull is built are copies of like elements' compounds, so a missing competing phase is likelier than usual.", "Without spin–orbit coupling, the gap in r²SCAN+rVV10 of a compound of Pb, Bi or Po can be far wider than the real one, as it is in PbTe and Bi₂Te₃.", "With spin–orbit coupling a gap in r²SCAN+rVV10 is usually too narrow, so it needn't be nearer the real one than the gap without."], "caution": "Some of these results are doubtful; see the notes after them.", "structure": {"cell": {"a": 4.989, "c": 7.15}, "sites": [["Na", "4i", 0, 0.5, 0.2676], ["Po", "1a", 0, 0, 0], ["Se", "1d", 0.5, 0.5, 0.5]], "relaxed_in": "r²SCAN+rVV10", "starting_structure": "a guess, made by putting other elements into another crystal's structure, with its cell estimated from like compounds, by learned potentials and a fit to DFT's volumes"}, "values": {"refractive_index_at_long_wavelengths": 2.1, "electronic_permittivity": 4.41, "refractive_index_at_589_nm": 2.31, "refractive_index_at_589_nm_by_polarisation": {"across c": 2.27, "along c": 2.39}, "birefringence_at_long_wavelengths": 0.022, "birefringence_at_589_nm": 0.112, "abbe_number": null, "onset_of_direct_absorption_at_1_per_μm_eV": 1.76, "onset_above_band_gap_eV": 0.18, "onset_of_direct_absorption_at_10_per_μm_eV": 3.25, "direct_absorption_at_589_nm_per_μm": 3.1, "efficiency_of_an_ideal_solar_cell_0.5_μm_thick_by_direct_absorption_percent": 25.2}, "ground_state": {"method": "r²SCAN+rVV10", "program": "dft", "energy_above_hull_meV_per_atom": 20, "magnetic_order": "none"}, "notes_on_the_results": {"notes": ["Every transition is moved up by 0.21 eV, which without the coupling would make the least direct gap 2.17 eV, as in HSE06. The coupling narrows r²SCAN's least direct gap by 0.59 eV, to 1.37 eV, which the shift makes 1.58 eV. It narrows r²SCAN's band gap by 0.54 eV, and the same change turns the 2.12 eV in HSE06 into 1.58 eV.", "Some polarisation reaches 1 per μm at 1.68 eV, and at 1.89 eV all of them do, a spread of 0.21 eV. By axis, it is first reached at 1.68 eV across c and 1.89 eV along c.", "Up to 9 eV, the mean ε₂, smoothed by 0.1 eV, has peaks of 5.8 at 4.9 eV and 6.0 at 6.6 eV.", "Light of 589 nm lies above the direct gap, so the index there is the real part of a complex one, which we haven't tested and which can change fast with the wavelength. The mean index rises by 0.0294 from 656 to 486 nm, for an Abbe number of 44.6, which doesn't count, since the crystal absorbs at or near those wavelengths.", "Sunlight (AM1.5G) offers 26.2 mA/cm² above the band gap of 1.58 eV, of which a film 500 nm thick on a mirror, with no reflection at its front, absorbs 21.4. With only the radiative loss of a perfect absorber with that gap, a film's efficiency would be 25.2%.", "Without the coupling, by the same functional and shift, absorption would reach 1 per μm at 2.23 eV, which is 0.11 eV above its band gap of 2.12 eV; the spread between polarisations would be 0.20 eV; the index at 589 nm would be 2.28; a film's efficiency would be 16.6%."]}, "run_times": {"this_property": ["r²SCAN single point, 2 runs (6 atoms): 4 s (64 k-points) and 9 s (216 k-points) on 4 vCPUs (Intel Xeon).", "r²SCAN single point with band energies, 3 runs (6 atoms, 64 k-points): from 9 s (bands at 29 k-points) to 13 s (bands at 59 k-points) on 4 vCPUs (Intel Xeon), summing to 31 s.", "HSE06 single point with band energies (6 atoms, 64 k-points, bands at 1 k-point): 25 s on 16 vCPUs (Intel Xeon).", "r²SCAN+SOC single point with band energies (6 atoms, 64 k-points, with a search for the band edges over many further k-points): 58 s on 16 vCPUs (Intel Xeon).", "r²SCAN+SOC single point with independent-particle optics (6 atoms, 108 k-points, 13,500-point k-mesh for the optics, 64 empty bands): 23 min on 32 vCPUs (Intel Xeon).", "r²SCAN single point with independent-particle optics (6 atoms, 108 k-points, 13,500-point k-mesh for the optics, 32 empty bands): 2.2 min on 16 vCPUs (Intel Xeon).", "r²SCAN single point with independent-particle optics (6 atoms, 96 k-points, 32 empty bands, k·p interpolation between the k-points): 93 s on 4 vCPUs (Intel Xeon).", "Together these used 13 vCPU-hours."]}}